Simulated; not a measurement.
{"formula": "BaZn2V2O8", "space_group": "P-3", "property": "orbital make-up of the electronic states", "method": {"name": "r²SCAN, with Löwdin's projections of the states", "program": "our DFT code", "known_error": "In our tests on 61 crystals, our DFT code and VASP agreed within 0.05 eV on a centre and 1 point on a share nine times in ten, but another choice of orbitals often changes a share by 10 to 60% of itself, and typically moves a centre by 0.1 eV, or by 0.3 for an early metal's d and 0.7 for a metal's p."}, "notes": ["Our DFT code projects the states on free atoms' orbitals, made orthogonal by Löwdin's method, and our own script averages over energy, so counts and shares are approximate.", "A shell's centre is the mean energy of the middle 80% of its filled states, over all its element's atoms, and its marks are the means around their 10% and 90% points. Its count includes its share of the bonds, so a formally empty shell has one too.", "What a shell has below the lowest energy that is counted, as in the 2s bands of N, O and F, is left out, so its count can be short.", "In our tests against measurement (in arXiv:1505.05245 and arXiv:2007.11150), r²SCAN put the d states of Zn and Cd 1.6 to 3.2 eV too high.", "Energies are from the valence-band top, and states are counted down to −12 eV, or −17 for Ba 5p and Zn 3d. A shell may have gaps between its marks, so its centre is a mean and needn't be a level. Weight in a distant band can pull a mark far out, and the centre too.", "The shares of the highest filled and the lowest empty state are means over any states that are degenerate with them. Those within 0.3 eV can differ, since a flatter band nearby can outweigh that state.", "The rest of the states lies in shells that aren't named, such as most elements' outer s, or in no orbital, as between the atoms. Most metals' empty p shells aren't projected on, so their neighbours' counts and shares take in part of that weight.", "The empty d shell of Ba is projected on for the shares, and not for the counts.", "The d shell of Ba is wide enough to take in part of the neighbours' states, so its weight in the filled states can be too high.", "These states are calculated without spin–orbit coupling, which would split Ba 5p.", "The remaining notes are on the crystal's structure and ground state.", "In our tests on thirteen oxides of pentavalent V, the gap in r²SCAN was from 13% narrower than the measured one to 30% wider, and more often wider."], "structure": {"cell": {"a": 5.553, "c": 8.146}, "sites": [["Ba", "1a", 0, 0, 0], ["Zn", "2d", "1/3", "2/3", 0.2915], ["V", "2d", "1/3", "2/3", 0.7284], ["O", "2d", "1/3", "2/3", 0.524], ["O", "6g", 0.0187, 0.4066, 0.8026]], "relaxed_in": "r²SCAN", "starting_structure": "a calculated one, made by putting other elements into a structure from the Materials Project or the Crystallography Open Database and relaxing it with the learned potential PET-OMat"}, "values": {"filled_shells": {"Ba 5p": {"electrons_per_atom": 5.9, "centre_eV": -10.1, "lower_mark_eV": -10.1, "upper_mark_eV": -9.5}, "Zn 3d": {"electrons_per_atom": 9.9, "centre_eV": -3.91, "lower_mark_eV": -4.7, "upper_mark_eV": -1.3}, "V 3d": {"electrons_per_atom": 3.0, "centre_eV": -2.82, "lower_mark_eV": -4.6, "upper_mark_eV": -1.5}, "O 2p": {"electrons_per_atom": 5.0, "centre_eV": -1.92, "lower_mark_eV": -4.4, "upper_mark_eV": -0.2}}, "shares_within_0.3_eV_of_the_valence_band_top_percent": {"O 2p": 86, "Zn 3d": 11, "V 3d": 1, "Ba 5d": 1, "the rest": 2}, "shares_within_0.3_eV_of_the_conduction_band_bottom_percent": {"V 3d": 68, "O 2p": 25, "Ba 5d": 1, "the rest": 6}, "shares_of_the_highest_filled_state_percent": {"O 2p": 89, "Zn 3d": 9, "the rest": 1}, "shares_of_the_lowest_empty_state_percent": {"V 3d": 69, "O 2p": 21, "Ba 5d": 3, "the rest": 6}}, "ground_state": {"method": "r²SCAN", "program": "our DFT code", "energy_above_hull_meV_per_atom": 1, "magnetic_order": "none"}, "notes_on_the_results": {"notes": ["The highest energy at which Ba 5p holds most of the states is −10.06 eV, and the next band begins 5.15 eV above that."]}, "run_times": {"this_property": ["Our DFT code, r²SCAN single point with density of states, 2 runs (13 atoms, 75 k-points, 1,008-point k-mesh for the density of states): 15 to 18 s each on 16 vCPUs (AMD EPYC).", "Of these, the runs added for the analysis of the shells (methods run: r²SCAN) used 4.8 vCPU-minutes.", "Of these, the runs added for the analysis of the band edges (methods run: r²SCAN) used 4.0 vCPU-minutes.", "A calculation may also rest on runs that weren't added for it."]}}